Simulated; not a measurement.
{"formula": "KTlNbCl6", "space_group": "P-31c", "property": "electric field gradients and quadrupole couplings", "method": {"name": "r²SCAN+rVV10", "program": "dft", "known_error": "In our tests on 74 crystals, none a known magnet or with a U, 83 quadrupole couplings lay typically 10% from the measured ones, but small ones can be far off, and in four salts with nearly degenerate d orbitals Fe's Mössbauer splittings were mostly 1.6 to 3 times too large."}, "notes": ["The gradients are for atoms at rest. Vzz is the tensor's principal value of largest size. A coupling is the size of eQVzz/h, for the isotope's tabulated quadrupole moment Q (Stone, IAEA, INDC(NDS)-0833, 2021).", "Spin–orbit coupling is left out, which can move the gradients at and beside Tl. In our tests it moved some heavy elements' by next to nothing, and Bi's in Bi₂Se₃ by over half.", "We haven't compared a gradient at Tl with measurement, so the known error doesn't cover it.", "The remaining notes are on the crystal's structure and ground state.", "Without a U, the gap in r²SCAN+rVV10 of a compound with moments on an open d shell can be several times too narrow.", "r²SCAN+rVV10 can choose the wrong magnetic order, or give one to a crystal that really has none."], "caution": "The crystal's structure or ground state is in some doubt; see the notes after the results.", "structure": {"cell": {"a": 7.503, "c": 11.17}, "sites": [["K", "2b", 0, 0, 0], ["Tl", "2c", "1/3", "2/3", 0.25], ["Nb", "2d", "2/3", "1/3", 0.25], ["Cl", "12i", 0.0719, 0.4006, 0.6246]], "relaxed_in": "r²SCAN+rVV10", "starting_structure": "a calculated one from the Alexandria database"}, "values": {"sites": {"K": {"Vzz_1e21_V_per_m2": 1.14, "asymmetry": 0.28, "isotope": "39K", "quadrupole_coupling_size_MHz": 1.67, "highest_NQR_line_MHz": 0.844}, "Tl": {"Vzz_1e21_V_per_m2": 7.34, "asymmetry": 0.18}, "Nb": {"Vzz_1e21_V_per_m2": 13.9, "asymmetry": 0.12, "isotope": "93Nb", "quadrupole_coupling_size_MHz": 108, "highest_NQR_line_MHz": 17.9}, "Cl": {"Vzz_1e21_V_per_m2": 7.91, "asymmetry": 0.75, "Vzz_axis": "towards a neighbouring Nb", "isotope": "35Cl", "quadrupole_coupling_size_MHz": 15.6, "highest_NQR_line_MHz": 8.52}}}, "ground_state": {"method": "r²SCAN+rVV10", "program": "dft", "energy_above_hull_meV_per_atom": 65, "magnetic_order": "ferromagnetic", "kind_of_order_is_decided_in_this_method": false}, "notes_on_the_results": {"notes": ["By Löwdin's projections, Cl's p orbital along the axis of Vzz holds 1.73 electrons, and the two across it 1.86 each on average. These counts move charge from anions to cations, so they compare only between sites with like neighbours, and to about 0.03 electron. In our tests an imbalance of under 0.2 electron followed the gradient poorly.", "The gradients are those of the magnetic state, whose order, uneven filling of the orbitals or slight distortion can give a site a gradient or an asymmetry that the structure's symmetry forbids. Where it makes a site's atoms differ, the largest is given. Vzz runs from +7.33 to +7.91 at Cl. An NQR line leaves out the hyperfine field of that order, which would split it.", "The remaining notes are on the crystal's structure and ground state.", "The magnetic order is undecided, since the lowest states are too close to rank with confidence.", "The gap depends on the order: in r²SCAN+rVV10 and on the same k-points, another state, with opposed spins and no net moment, has a gap that is 0.09 eV wider.", "A distortion to a lower symmetry strains the crystal by up to 0.3% and shifts atoms by up to 0.06 Å, which is averaged out in the structure that is given."]}, "run_times": {"this_property": ["r²SCAN+rVV10 single point with electric field gradients (18 atoms, 75 k-points, spin-polarised): 48 s on 16 vCPUs (Intel Xeon).", "r²SCAN+rVV10 single point (18 atoms, 75 k-points, spin-polarised): 56 s on 16 vCPUs (Intel Xeon).", "Together these used 28 vCPU-minutes."]}}